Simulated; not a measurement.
{"series": "Added F atoms in amorphous In–Ga–Zn oxide (In:Ga:Zn = 2:1:2)", "what_changes": "the site", "about": "These values are gathered from the members' own records, and the series may have further members that aren't given here. A pair of members is compared in the methods that have both. The methods disagree on it if two put it in opposite orders, each by more than any stated margin, and it's otherwise too close to tell if one is within that margin. Signs are counted likewise. A percentage is null where the mean size is within the margin. Agreement between methods doesn't show that they're right.", "quantities": [{"quantity": "the formation energy at charge −1, in eV", "methods_and_checks": ["Plane-wave PAW DFT in our DFT code, in periodic amorphous cells of about 72 metal atoms that a learned potential quenched and r²SCAN relaxed. r²SCAN found the structures, and the hybrids are single points there. DD-PBE0 has 1/ε∞ of exact exchange, and HISS is a double range-separated hybrid. Each site is an O that was chosen at random, apart from its cell's others. \"HSE06, relaxed\" is no single point, but has each structure converged again in HSE06. At each charge DFT relaxed starting structures about the site. Where a first round of those gave a form of the wanted sort, with an even number of electrons, a learned potential proposed more. The lowest form of that sort was taken, which needn't be the lowest in the cell. Where hops were searched, it then settled, step by step, into any lower minimum that it reaches with its charge kept, either over less than 0.2 eV or, if that minimum is no hop away, by a way no higher than its lowest hop. The film wasn't annealed about it. Only the ion F⁻ was searched, between the film's atoms or in the place of an O that it pushes out. The first starts lay within about 3.5 Å of the chosen O, and were followed wherever they relaxed to. A formation energy has the Fermi level at the same method's conduction edge, counts F from ½F₂ at rest, and has Kumagai and Oba's correction for a charge's images. A site that has no such form, as one that traps nothing, has no value. At 30 sites of ten such defects in three compositions, r²SCAN's search was repeated with up to twice the starts and other random shakes. Of their 55 forms, 51 kept their energy within 0.05 eV. The other four differed by 0.3 to 0.5 eV (20 to 35% of r²SCAN's mean gap), two each way, so a search can miss a lower form. In cells four times as large, relaxed again in r²SCAN at the lower cutoff and with no new search, 55 formation energies moved by 0.13 eV, and 39 levels by 0.12 (root mean squares; both about 9% of that gap). Those of charged added O, of two holes and of two trapped electrons moved by up to 0.5. At the same structures, 16 r²SCAN levels differed in VASP by 0.04 eV, and 47 formation energies by 0.08 (root mean squares; 3 and 6% of that gap). No energy or level of this defect in an amorphous film was compared with a measurement, so those and their trends with composition are unchecked. In crystals, the enthalpies of making ZnF₂ and GaF₃ from their metals' oxides and F₂, with O₂ given off, were compared with measured ones, at 298 K and with r²SCAN's harmonic modes. HSE06's were 2.5% off (0.05 eV for each F; a root mean square), within our bar of 0.2 eV, r²SCAN's and DD-PBE0's 3%, and HISS's 6%. HSE06's gap of amorphous InGaZnO₄ is 21% under measured ones, and DD-PBE0's and HISS's are 8 to 9% over."], "members": [{"member": "cell 1, site 81", "note": "Its own metals are In2Zn.", "r²SCAN": -3.05, "HSE06": -2.96, "DD-PBE0": -3.34, "HISS": -3.51, "HSE06, relaxed": -2.98}, {"member": "cell 1, site 93", "note": "Its own metals are In2Zn.", "r²SCAN": -3.05, "HSE06": -2.96, "DD-PBE0": -3.34, "HISS": -3.51, "HSE06, relaxed": -2.98}, {"member": "cell 2, site 106", "note": "Its own metals are InZn2.", "r²SCAN": -2.85, "HSE06": -2.86, "DD-PBE0": -3.25, "HISS": -3.56, "HSE06, relaxed": -2.9}, {"member": "cell 2, site 93", "note": "Its own metals are In2Zn.", "r²SCAN": -3.01, "HSE06": -2.97, "DD-PBE0": -3.36, "HISS": -3.67, "HSE06, relaxed": -3.0}, {"member": "cell 3, site 116", "note": "Its own metals are InZn.", "r²SCAN": -2.51, "HSE06": -2.46, "DD-PBE0": -2.87, "HISS": -3.23, "HSE06, relaxed": -2.5}, {"member": "cell 3, site 140", "note": "Its own metals are GaZn2.", "r²SCAN": -2.77, "HSE06": -2.53, "DD-PBE0": -2.89, "HISS": -2.96, "HSE06, relaxed": -2.56}, {"member": "cell 4, site 117", "note": "Its own metals are In2.", "r²SCAN": -3.25, "HSE06": -3.17, "DD-PBE0": -3.56, "HISS": -3.79}, {"member": "cell 4, site 157", "note": "Its own metals are InZn2. Its defect led to a lower form of the cell. A form of it settled lower while its hops were searched.", "r²SCAN": -2.87, "HSE06": -2.79, "DD-PBE0": -3.18, "HISS": -3.37, "HSE06, relaxed": -2.82}, {"member": "cell 5, site 157", "note": "Its own metals are In2.", "r²SCAN": -3.02, "HSE06": -2.97, "DD-PBE0": -3.37, "HISS": -3.68, "HSE06, relaxed": -3.0}, {"member": "cell 5, site 159", "note": "Its own metals are InZn2. A form of it settled lower while its hops were searched.", "r²SCAN": -3.11, "HSE06": -3.25, "DD-PBE0": -3.65, "HISS": -4.04, "HSE06, relaxed": -3.28}, {"member": "cell 6, site 117", "note": "Its own metals are InZn.", "r²SCAN": -3.02, "HSE06": -2.92, "DD-PBE0": -3.3, "HISS": -3.46, "HSE06, relaxed": -2.95}, {"member": "cell 6, site 87", "note": "Its own metals are InZn2.", "r²SCAN": -2.96, "HSE06": -2.84, "DD-PBE0": -3.22, "HISS": -3.38, "HSE06, relaxed": -2.86}, {"member": "cell 7, site 105", "note": "Its own metals are In2Zn.", "r²SCAN": -3.34, "HSE06": -3.29, "DD-PBE0": -3.68, "HISS": -3.91, "HSE06, relaxed": -3.32}, {"member": "cell 7, site 71", "note": "Its own metals are InZn2.", "r²SCAN": -2.84, "HSE06": -2.82, "DD-PBE0": -3.24, "HISS": -3.65, "HSE06, relaxed": -2.84}], "agreement": {"margin": 0.05, "all methods": {"on_each_member's_sign": {"agree": 14, "disagree": 0}, "on_each_pair's_order": {"agree": 63, "disagree": 10, "too_close_to_tell": 18}}, "HSE06 against r²SCAN": {"on_each_member's_sign": {"agree": 14, "disagree": 0}, "on_each_pair's_order": {"agree": 72, "disagree": 1, "too_close_to_tell": 18}, "mean_difference": 0.0614, "mean_absolute_difference_as_percent_of_the_mean_size": 2.8, "mean_absolute_difference_in_changes_between_members_as_percent_of_their_mean_size": 37.0}, "DD-PBE0 against r²SCAN": {"on_each_member's_sign": {"agree": 14, "disagree": 0}, "on_each_pair's_order": {"agree": 70, "disagree": 1, "too_close_to_tell": 20}, "mean_difference": -0.329, "mean_absolute_difference_as_percent_of_the_mean_size": 11.0, "mean_absolute_difference_in_changes_between_members_as_percent_of_their_mean_size": 43.0}, "HISS against r²SCAN": {"on_each_member's_sign": {"agree": 14, "disagree": 0}, "on_each_pair's_order": {"agree": 63, "disagree": 9, "too_close_to_tell": 19}, "mean_difference": -0.576, "mean_absolute_difference_as_percent_of_the_mean_size": 19.4, "mean_absolute_difference_in_changes_between_members_as_percent_of_their_mean_size": 93.8}, "HSE06, relaxed against r²SCAN": {"on_each_member's_sign": {"agree": 13, "disagree": 0}, "on_each_pair's_order": {"agree": 59, "disagree": 0, "too_close_to_tell": 19}, "mean_difference": 0.0315, "mean_absolute_difference_as_percent_of_the_mean_size": 2.2, "mean_absolute_difference_in_changes_between_members_as_percent_of_their_mean_size": 42.9}}}, {"quantity": "the barrier of the lowest hop found at charge −1 (F moves to another place), in eV", "methods_and_checks": ["Plane-wave PAW DFT in our DFT code, in periodic amorphous cells of about 72 metal atoms that a learned potential quenched and r²SCAN relaxed. r²SCAN found the structures, and the hybrids are single points there. DD-PBE0 has 1/ε∞ of exact exchange, and HISS is a double range-separated hybrid. Each site is an O that was chosen at random, apart from its cell's others. \"HSE06, relaxed\" is no single point, but has each structure converged again in HSE06. At each charge DFT relaxed starting structures about the site. Where a first round of those gave a form of the wanted sort, with an even number of electrons, a learned potential proposed more. The lowest form of that sort was taken, which needn't be the lowest in the cell. Where hops were searched, it then settled, step by step, into any lower minimum that it reaches with its charge kept, either over less than 0.2 eV or, if that minimum is no hop away, by a way no higher than its lowest hop. The film wasn't annealed about it. Only the ion F⁻ was searched, between the film's atoms or in the place of an O that it pushes out. The first starts lay within about 3.5 Å of the chosen O, and were followed wherever they relaxed to. A hop moves the defect by over 1.5 Å, or changes which anions are bonded to each other. It keeps its charge all the way, and in r²SCAN has a barrier back of at least 0.15 eV. Ways on which the charge leaves for a band weren't aimed at, and don't count. A move of under 2.5 Å counts only if the ion both loses a metal and gains one. Changing places with an O was hardly searched. A hop may only cross the void that it's in, and leaving that can take several times as much, so the lowest doesn't show how mobile it is. A hop's barrier is r²SCAN's highest saddle over the start, with no zero-point energy or correction for images. Where it has several, those within 0.1 eV of that one were tested too, and some lower ones, as where its prefactor is large. Its rate adds the waiting time over any of them that lengthens the wait by a quarter or more in some method. An untested one may still be the slowest. A rate is along that one way, and counts no time in any minimum but the start. A hop's end may fall further. A single hop may be undone, so these aren't the activation energies of diffusion. A hop is a site's lowest of its sort in r²SCAN, even where the defect would sooner ionise. A site has no value where none of that sort was converged, and may have none where its search suggests a lower one, so those that have one needn't be typical. Nor has it one in a method in which the hop is shallow, with a filled level at its start or a counted saddle over the conduction edge or within 0.3 eV of it. Of a site's hops that end with the same sort of bonds among anions, only the lowest counts, and none does where a lower way was left unjoined. At 14 sites of seven such defects in two compositions, r²SCAN's search was repeated with about twice the starts and paths. Two, of F and Cl in an O's place, found lower starts and hadn't ended. Of the others' 14 lowest barriers, eight stayed within 0.05 eV, and six fell, by 3 to 23%, so a lower hop is often missed. Converged again in cells four times as large, in r²SCAN at the lower cutoff, 13 barriers moved by 0.06 eV (root mean square; 4% of their mean), and one of them by about 20%. Another, which moves 26 atoms, didn't converge there. At the same structures, 94 r²SCAN barriers, none of them O₂'s, differed in VASP by 0.05 eV (root mean square; 4% of their mean), and the oxide ion's by 9%. Against the RPA at the same structures, 131 barriers of F, Cl, N₂ and the oxide ion differed by 8% in r²SCAN, 4% in HSE06, 5% in DD-PBE0 and 14% in HISS (root mean squares, over their mean of 1.3 eV). These defects' prefactors weren't tested, and nor was the harmonic approximation. We know of no measured barrier or rate that is surely this defect's, so these values are unchecked."], "members": [{"member": "cell 1, site 81", "note": "Its own metals are In2Zn.", "r²SCAN": 0.89, "HSE06": 0.92, "DD-PBE0": 0.93, "HISS": 1.0, "HSE06, relaxed": 0.9}, {"member": "cell 1, site 93", "note": "Its own metals are In2Zn.", "r²SCAN": 0.89, "HSE06": 0.92, "DD-PBE0": 0.92, "HISS": 1.0, "HSE06, relaxed": 0.9}, {"member": "cell 2, site 106", "note": "Its own metals are InZn2.", "r²SCAN": 0.56, "HSE06": 0.61, "DD-PBE0": 0.62, "HISS": 0.69, "HSE06, relaxed": 0.61}, {"member": "cell 2, site 93", "note": "Its own metals are In2Zn.", "r²SCAN": 0.72, "HSE06": 0.73, "DD-PBE0": 0.74, "HISS": 0.82, "HSE06, relaxed": 0.73}, {"member": "cell 3, site 116", "note": "Its own metals are InZn.", "r²SCAN": 1.01, "HSE06": 1.11, "DD-PBE0": 1.12, "HISS": 1.27, "HSE06, relaxed": 1.12}, {"member": "cell 3, site 140", "note": "Its own metals are GaZn2.", "r²SCAN": 0.68, "HSE06": 0.45, "DD-PBE0": 0.42, "HISS": 0.2, "HSE06, relaxed": 0.47}, {"member": "cell 4, site 117", "note": "Its own metals are In2.", "r²SCAN": 1.1, "HSE06": 1.12, "DD-PBE0": 1.12, "HISS": 1.15}, {"member": "cell 4, site 157", "note": "Its own metals are InZn2. Its defect led to a lower form of the cell. It starts from a lower form than the first search's, into which it settled.", "r²SCAN": 0.35, "HSE06": 0.35, "DD-PBE0": 0.36, "HISS": 0.4, "HSE06, relaxed": 0.35}, {"member": "cell 5, site 157", "note": "Its own metals are In2.", "r²SCAN": 0.52, "HSE06": 0.51, "DD-PBE0": 0.52, "HISS": 0.57, "HSE06, relaxed": 0.51}, {"member": "cell 5, site 159", "note": "Its own metals are InZn2.", "r²SCAN": 0.97, "HSE06": 1.14, "DD-PBE0": 1.16, "HISS": 1.33, "HSE06, relaxed": 1.15}, {"member": "cell 6, site 117", "note": "Its own metals are InZn.", "r²SCAN": 0.44, "HSE06": 0.37, "DD-PBE0": 0.35, "HISS": 0.27, "HSE06, relaxed": 0.38}, {"member": "cell 6, site 87", "note": "Its own metals are InZn2.", "r²SCAN": 0.94, "HSE06": 0.81, "DD-PBE0": 0.8, "HISS": 0.65, "HSE06, relaxed": 0.8}, {"member": "cell 7, site 105", "note": "Its own metals are In2Zn.", "r²SCAN": 1.53, "HSE06": 1.47, "DD-PBE0": 1.47, "HISS": 1.47, "HSE06, relaxed": 1.47}, {"member": "cell 7, site 71", "note": "Its own metals are In2Zn.", "r²SCAN": 0.29, "HSE06": 0.28, "DD-PBE0": 0.28, "HISS": 0.29, "HSE06, relaxed": 0.29}], "agreement": {"margin": 0.05, "all methods": {"on_each_member's_sign": {"agree": 14, "disagree": 0}, "on_each_pair's_order": {"agree": 73, "disagree": 9, "too_close_to_tell": 9}}, "HSE06 against r²SCAN": {"on_each_member's_sign": {"agree": 14, "disagree": 0}, "on_each_pair's_order": {"agree": 79, "disagree": 2, "too_close_to_tell": 10}, "mean_difference": -0.00714, "mean_absolute_difference_as_percent_of_the_mean_size": 8.4, "mean_absolute_difference_in_changes_between_members_as_percent_of_their_mean_size": 27.6}, "DD-PBE0 against r²SCAN": {"on_each_member's_sign": {"agree": 14, "disagree": 0}, "on_each_pair's_order": {"agree": 79, "disagree": 2, "too_close_to_tell": 10}, "mean_difference": -0.00571, "mean_absolute_difference_as_percent_of_the_mean_size": 9.6, "mean_absolute_difference_in_changes_between_members_as_percent_of_their_mean_size": 30.9}, "HISS against r²SCAN": {"on_each_member's_sign": {"agree": 14, "disagree": 0}, "on_each_pair's_order": {"agree": 73, "disagree": 9, "too_close_to_tell": 9}, "mean_difference": 0.0157, "mean_absolute_difference_as_percent_of_the_mean_size": 20.4, "mean_absolute_difference_in_changes_between_members_as_percent_of_their_mean_size": 61.0}, "HSE06, relaxed against r²SCAN": {"on_each_member's_sign": {"agree": 13, "disagree": 0}, "on_each_pair's_order": {"agree": 68, "disagree": 1, "too_close_to_tell": 9}, "mean_difference": -0.00846, "mean_absolute_difference_as_percent_of_the_mean_size": 8.7, "mean_absolute_difference_in_changes_between_members_as_percent_of_their_mean_size": 28.6}}}]}